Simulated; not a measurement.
{"what": "The least recoil energy that knocks F off a surface, as in sputtering and in the ion step of plasma atomic layer etching", "surface": "fluorinated monoclinic HfO₂(001), with 7.6 bridging F per nm²", "kick": "It's given to the F atom, 25° from the outward normal, towards one azimuth that was drawn at random from those with no atom straight ahead.", "series": "Other records change the material, its ending, the modifier, its coverage, the kicked atoms or the angle.", "method": "Born–Oppenheimer molecular dynamics in plane-wave PAW DFT, with r²SCAN in VASP, a cutoff of 400 eV and no dipole correction. It has Γ alone, Gaussian smearing of 0.08 eV, whose free energy it follows, and the PAW files F, Hf_pv and O.", "search": "The kicked atoms are given one common velocity, and the rest start still, at 0 K. Velocity Verlet moves them on VASP's forces, with no thermostat and a time step that keeps each move under about 0.1 Å. As bonds stretch, the electrons are solved again from spin-polarised starts, and a lower state is taken. A trial near the threshold then goes back to about where that state became the lower. The energy that it still gains is added to the outward motion of the kicked atoms and their ligands. A trial ends once the leading atom has turned back, or has come clear, with whatever it carries, by 2.5 Å more than the covalent radii's sum and at least 4 Å, or by 0.8 Å less once it's over the whole slab and pulled by under 0.2 eV/Å. One that does neither in 1.6 ps or 700 steps, or that nears the slab's next image, counts as not leaving. One that is clear counts as leaving if it has energy to spare. That is its kinetic energy along the normal, less the binding that remains and the numerical drift of the total energy, of which a hot molecule, or one with atoms that weren't kicked, is charged only its rise's share. The binding comes from the slab and the fragment calculated apart, each neutral and as it stands. Kicks are tried until one that takes it off and one that doesn't lie within 6%. That assumes that a stronger kick never does less, which can fail where the atom runs into others or can take them with it. Where that seemed likely, a weaker kick was tried too.", "limits": "This is one site and one direction, and counts only the first flight. What leaves is taken to be neutral, and the electrons stay in their lowest state that was found. Their total spin is free to change, which a real flight may be too quick for, and would then cost more. There are no vibrations, which would spread the threshold, and no spin–orbit coupling, which would lower it for a heavy open-shell atom. It isn't the ion energy at which sputtering begins, since an ion passes on only part of its energy, and that has to be turned outwards.", "check_against_measurements": "Three thresholds in r²SCAN were checked against electron-beam damage. A threshold's largest part is the energy to free an atom, which was checked by 24 elements' cohesive energies, without zero-point or spin–orbit terms. In r²SCAN those are a mean of 0.36 eV (6%) off, and the differences between elements 0.51 eV (25%), of which 94% have the right sign. The three thresholds meet the marks that were set beforehand, and those differences miss theirs, of 20%. Neither check has a surface of this sort, so it's unchecked.", "slab": "Hf₃₂F₁₆O₅₆, over 106 Å². The slab was cut from the bulk crystal, with 4 trilayers, of which the lowest is held. Water was split on it, at places that were sought with the learned potential PET-MAD and ranked in r²SCAN+rVV10, and each OH was then replaced by F. Its back has the same ending, which is held too. A form in which half of the F have changed places with O is lower by about 0.01 eV for each F. A search found a rearranged form of the unmodified surface that r²SCAN+rVV10 puts 0.20 eV a cell lower, which wasn't used. Its lattice is r²SCAN+rVV10's, from our DFT code. Its free atoms were relaxed in r²SCAN in VASP, to a largest force of 0.04 eV/Å.", "threshold_in_r²SCAN": {"eV": 9.57, "between_eV": [9.225, 9.732], "found": "where the spare energy vanishes, by interpolation", "the_F_leaves_just_above_it_as": "F", "ratio_to_the_frozen_removal_energy": 1.3, "note": "After a kick of 9.225 eV, F comes clear, but too slowly along the normal to get away. It then still has 1.0 eV of sideways motion, and wasn't followed further, so it might bounce off, and a kick under this threshold remove it in the end."}, "doubts": ["Some of these results are doubtful; see the notes after them."], "the_kicked_atoms": {"about": "In r²SCAN, before the kick. Bonds are judged by distance, up to 1.25 times the covalent radii's sum, but none is counted between a compound's cations, and only one for an H on a non-metal. Bader's charges scatter by about 0.1 e between like atoms.", "kicked_mass_Da": 19.0, "depth_of_the_F_under_the_highest_atom_Å": 0.0, "bonds_to_the_rest_Å": {"F–Hf": [2.08, 2.12]}, "Bader_charges_e": {"the_kicked_F": -0.73, "mean_of_the_atoms_that_hold_it": {"Hf": 2.65}}, "the_slab's_gap_on_these_k_points_eV": 4.82}, "frozen_removal_energy": {"about": "The energy to take the kicked atoms far away with every atom frozen, theirs and the slab's, as single points on the r²SCAN structure. The slab and the free atoms are each neutral, and each the lowest that a few starting spins led to. The other methods start from r²SCAN's electronic states, and only rVV10 has long-range dispersion. Nothing relaxes, so it's more than a desorption energy.", "eV": {"r²SCAN": 7.33, "r²SCAN+rVV10": 7.41, "PBEsol": 7.58, "RPBE": 6.78, "HSE06": 7.09}, "the_methods": "agree that it costs energy", "spread_eV": 0.8, "spread_%_of_r²SCAN's": 11.0, "moments_in_r²SCAN_μB": {"free F": 1, "the slab that is left": 1.0}}, "trials_in_r²SCAN": [{"kick_eV": 9.225, "outcome": "F comes clear, but would fall back", "after_fs": 62, "steps_calculated": 46, "highest_rise_Å": 3.46, "kinetic_energy_along_the_normal_eV": 1.42, "binding_that_remains_eV": 1.72, "spare_eV": -0.35, "gained_by_changes_of_spin_state_eV": 0.04, "drift_of_the_total_energy_%_of_the_kick": 0.6}, {"kick_eV": 9.732, "outcome": "F leaves", "after_fs": 57, "steps_calculated": 47, "highest_rise_Å": 3.43, "kinetic_energy_along_the_normal_eV": 1.87, "binding_that_remains_eV": 1.65, "spare_eV": 0.17, "gained_by_changes_of_spin_state_eV": 0.03, "drift_of_the_total_energy_%_of_the_kick": 0.5}, {"kick_eV": 10.27, "outcome": "F leaves", "after_fs": 54, "steps_calculated": 47, "highest_rise_Å": 3.46, "kinetic_energy_along_the_normal_eV": 2.32, "binding_that_remains_eV": 1.61, "spare_eV": 0.66, "gained_by_changes_of_spin_state_eV": 0.03, "drift_of_the_total_energy_%_of_the_kick": 0.6}, {"kick_eV": 11.66, "outcome": "F leaves", "after_fs": 46, "steps_calculated": 44, "highest_rise_Å": 3.43, "kinetic_energy_along_the_normal_eV": 3.48, "binding_that_remains_eV": 1.59, "spare_eV": 1.84, "gained_by_changes_of_spin_state_eV": 0.06, "drift_of_the_total_energy_%_of_the_kick": 0.5}], "the_slowest_flight_that_left": {"about": "In r²SCAN, after the kick of 9.732 eV. The rise, the kinetic energy and the pull are along the normal, for the centre of mass of the kicked atoms with any ligands that hung on them, less any that have broken away. Their moment is that within the PAW spheres, which hold only part of it.", "columns": ["fs", "rise_Å", "kinetic_energy_eV", "the_cell's_potential_energy_eV", "pull_back_eV_per_Å", "moment_μB"], "rows": [[6.46, 0.57, 6.87, 1.22, 3.05, 0.0], [12.52, 1.04, 5.38, 2.8, 2.97, 0.0], [19.29, 1.51, 4.15, 4.06, 2.29, 0.0], [28.14, 2.05, 3.13, 5.09, 1.54, 0.0], [37.97, 2.57, 2.45, 5.77, 1.08, 0.0], [47.07, 3.0, 2.1, 6.14, 0.62, 0.28]], "hardest_pull_eV_per_Å": 3.18, "at_a_rise_of_Å": 0.81, "as_F_comes_clear": {"angle_from_the_normal_deg": 38, "kinetic_energy_of_its_sideways_motion_eV": 1.12, "kinetic_energy_of_the_slab_eV": 0.38, "largest_move_of_an_atom_of_the_slab_Å": 0.34}}, "least_energy_of_a_particle_that_could_give_the_kick": {"about": "By the kinematics of one elastic head-on collision, from the r²SCAN threshold. They hold only for one direct hit from behind the atom, as by an electron that has crossed a thin foil, and aren't thresholds for a plasma's ions.", "an_ion_eV": {"He": 16.6, "Ne": 9.58, "Ar": 11.0, "Kr": 15.9, "Xe": 21.7}, "an_electron_keV": 77.0}, "tests_of_the_method": {"The frozen removal energy in r²SCAN on a shifted 2×2 mesh": {"eV": 7.34, "difference_eV": 0.0, "difference_%": 0.1}}, "structure": {"about": "In Å, with atoms counted from 0.", "cell": [[10.179, 0.0, 0.0], [0.0, 10.368, 0.0], [0.0, 0.0, 24.4]], "symbols": ["F", "F", "F", "F", "O", "O", "O", "O", "F", "F", "F", "F", "Hf", "Hf", "Hf", "Hf", "Hf", "Hf", "Hf", "Hf", "O", "O", "O", "O", "O", "O", "O", "O", "O", "O", "O", "O", "O", "O", "O", "O", "Hf", "Hf", "Hf", "Hf", "Hf", "Hf", "Hf", "Hf", "O", "O", "O", "O", "O", "O", "O", "O", "O", "O", "O", "O", "O", "O", "O", "O", "Hf", "Hf", "Hf", "Hf", "Hf", "Hf", "Hf", "Hf", "O", "O", "O", "O", "O", "O", "O", "O", "O", "O", "O", "O", "O", "O", "O", "O", "Hf", "Hf", "Hf", "Hf", "Hf", "Hf", "Hf", "Hf", "F", "F", "F", "F", "O", "O", "O", "O", "F", "F", "F", "F"], "positions": [[4.031, 1.17, 2.0], [4.032, 6.354, 2.0], [9.121, 1.17, 2.0], [9.121, 6.354, 2.0], [4.256, 8.927, 2.235], [9.346, 8.927, 2.235], [4.256, 3.742, 2.235], [9.346, 3.743, 2.235], [6.488, 6.151, 2.609], [6.487, 0.966, 2.609], [1.398, 0.966, 2.609], [1.398, 6.151, 2.609], [8.123, 10.096, 3.149], [8.124, 4.912, 3.149], [3.034, 10.096, 3.149], [3.034, 4.912, 3.149], [0.0, 7.572, 3.374], [0.001, 2.387, 3.374], [5.09, 7.572, 3.374], [5.09, 2.387, 3.374], [6.765, 3.53, 3.748], [1.676, 8.714, 3.748], [1.676, 3.53, 3.748], [6.765, 8.714, 3.748], [8.695, 6.424, 4.466], [3.606, 1.24, 4.466], [8.695, 1.24, 4.466], [3.606, 6.424, 4.466], [9.116, 9.081, 4.772], [4.026, 9.08, 4.772], [9.116, 3.896, 4.772], [4.026, 3.896, 4.772], [5.937, 6.788, 5.261], [5.937, 1.603, 5.261], [0.847, 6.788, 5.261], [0.847, 1.603, 5.261], [2.455, 2.775, 5.661], [2.455, 7.959, 5.66], [7.545, 2.775, 5.66], [7.545, 7.959, 5.66], [9.798, 5.414, 6.113], [9.798, 0.23, 6.113], [4.709, 5.414, 6.113], [4.709, 0.23, 6.113], [1.268, 4.217, 6.449], [6.357, 4.217, 6.449], [1.268, 9.401, 6.449], [6.357, 9.401, 6.449], [8.232, 6.509, 7.042], [8.232, 1.325, 7.043], [3.143, 6.509, 7.043], [3.143, 1.325, 7.043], [3.614, 3.846, 7.347], [3.614, 9.03, 7.347], [8.704, 3.846, 7.347], [8.704, 9.03, 7.347], [0.397, 0.952, 7.949], [5.487, 0.952, 7.949], [5.487, 6.136, 7.949], [0.397, 6.136, 7.949], [2.049, 4.94, 8.28], [2.049, 10.124, 8.28], [7.139, 4.939, 8.28], [7.139, 10.124, 8.28], [9.386, 7.585, 8.732], [9.386, 2.401, 8.732], [4.297, 7.585, 8.732], [4.297, 2.401, 8.732], [0.824, 8.743, 9.12], [0.824, 3.559, 9.12], [5.914, 8.743, 9.12], [5.913, 3.559, 9.12], [2.722, 6.458, 9.623], [7.812, 6.458, 9.623], [2.722, 1.273, 9.623], [7.812, 1.274, 9.623], [3.157, 9.112, 9.92], [8.246, 3.928, 9.92], [3.157, 3.928, 9.92], [8.246, 9.112, 9.92], [5.063, 1.662, 10.661], [10.152, 1.663, 10.661], [10.153, 6.847, 10.661], [5.063, 6.847, 10.661], [6.748, 7.967, 11.01], [6.748, 2.783, 11.01], [1.659, 7.967, 11.01], [1.658, 2.783, 11.01], [3.708, 0.272, 11.246], [3.708, 5.456, 11.246], [8.798, 0.272, 11.246], [8.797, 5.456, 11.246], [0.27, 4.223, 11.743], [5.36, 9.408, 11.744], [0.27, 9.407, 11.743], [5.36, 4.223, 11.743], [2.487, 6.626, 12.159], [7.577, 6.626, 12.158], [2.487, 1.442, 12.158], [7.577, 1.441, 12.158], [7.804, 9.194, 12.373], [7.804, 4.01, 12.373], [2.715, 9.194, 12.372], [2.714, 4.01, 12.373]], "held_atoms": [0, 1, 2, 3, 4, 5, 6, 7, 8, 9, 10, 11, 12, 13, 14, 15, 16, 17, 18, 19, 20, 21, 22, 23, 24, 25, 26, 27], "kicked_atoms": [100], "direction_of_the_kick": [0.405, -0.12, 0.906], "moves_of_over_0.2_Å_by_the_end_of_the_trial_at_9.732_eV": {"O 79": [-0.03, -0.03, 0.34], "F 93": [0.22, 0.05, 0.07], "O 99": [-0.15, -0.16, 0.0], "F 100": [2.06, -0.17, 3.43]}}, "notes_on_the_results": {"doubts": ["At 9.225 eV much binding remained where the trajectory stopped, 1.72 eV (19% of the kick). That usually means that the fragment still shares charge with the slab, which r²SCAN exaggerates. Any further loss to the slab is neglected.", "At 9.732 eV much binding remained where the trajectory stopped, 1.65 eV (17% of the kick). That usually means that the fragment still shares charge with the slab, which r²SCAN exaggerates. Any further loss to the slab is neglected."]}, "run_times": ["r²SCAN relaxation in VASP (104 atoms): 489 s on 32 vCPUs (AMD EPYC).", "single point in VASP (r²SCAN), 8 runs (103 to 104 atoms): 113 to 983 s each on 32 vCPUs (AMD EPYC, Intel Xeon).", "single points of a free atom or molecule in VASP, in several spin states (r²SCAN) (1 atoms): 45 s on 16 vCPUs (AMD EPYC).", "a leg of a r²SCAN trajectory in VASP, 7 runs (104 atoms): 1,936 to 5,467 s each on 32 vCPUs (AMD EPYC, Intel Xeon).", "single points in VASP (r²SCAN, r²SCAN+rVV10, PBEsol, RPBE), 2 runs (103 to 104 atoms): 178 to 334 s each on 32 vCPUs (AMD EPYC).", "single points of a free atom or molecule in VASP, in several spin states (r²SCAN, r²SCAN+rVV10, PBEsol, RPBE) (1 atoms): 59 s on 16 vCPUs (AMD EPYC).", "r²SCAN single point in VASP, with Bader's charges by critic2 (104 atoms): 116 s on 32 vCPUs (AMD EPYC).", "single points in VASP (r²SCAN, HSE06), 2 runs (103 to 104 atoms): 668 to 1,249 s each on 32 vCPUs (AMD EPYC).", "single points of a free atom or molecule in VASP, in several spin states (r²SCAN, HSE06) (1 atoms): 47 s on 16 vCPUs (AMD EPYC)."]}